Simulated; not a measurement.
{"formula": "RbAl3P6O20", "space_group": "C222_1", "property": "spin–orbit splittings at the band edges", "method": {"name": "r²SCAN with spin–orbit coupling", "program": "dft", "known_error": "In our tests on 11 semiconductors with no atom heavier than tellurium, r²SCAN's split-off energies were typically 5% under the measured ones (in Carrier and Wei, arXiv:cond-mat/0403409), while its gaps are usually too narrow, and its spin splittings have had only one test against measurement (Sakano et al., arXiv:1205.3005)."}, "notes": ["The bands, and so the gap, were made self-consistent with spin–orbit coupling, with no atom moved.", "Coordinates of k are in the reciprocal axes of the conventional cell.", "The remaining notes are on the crystal's structure and ground state.", "The gap in r²SCAN is typically 20 to 30% too narrow, by our tests."], "structure": {"cell": {"a": 9.909, "b": 12.928, "c": 11.96}, "sites": [["Rb", "4a", 0.0231, 0, 0], ["Al", "4a", 0.6324, 0, 0], ["Al", "4b", 0, 0.2069, 0.25], ["Al", "4b", 0, 0.748, 0.25], ["P", "8c", 0.0531, 0.2939, 0.4889], ["P", "8c", 0.2299, 0.3642, 0.3176], ["P", "8c", 0.2361, 0.4318, 0.7767], ["O", "8c", 0.0113, 0.2108, 0.4076], ["O", "8c", 0.0348, 0.3903, 0.0164], ["O", "8c", 0.0737, 0.2525, 0.6042], ["O", "8c", 0.1216, 0.1452, 0.7975], ["O", "8c", 0.1271, 0.3529, 0.7861], ["O", "8c", 0.128, 0.1028, 0.238], ["O", "8c", 0.1363, 0.3079, 0.242], ["O", "8c", 0.1901, 0.484, 0.3162], ["O", "8c", 0.2004, 0.3351, 0.445], ["O", "8c", 0.2459, 0.4917, 0.8877]], "relaxed_in": "r²SCAN", "starting_structure": "a measured one from the Crystallography Open Database"}, "values": {"r²SCAN_gap_without_the_coupling_eV": 6.38, "r²SCAN_gap_with_the_coupling_eV": 6.38, "valence_top_at": "zone-boundary point k = (0, 1, 0)", "conduction_bottom_at": "Γ", "valence_spin_splitting_meV": 0, "valence_spin_splitting_coefficient_α_eV_Å": "under 0.05", "conduction_spin_splitting_meV": 0, "conduction_spin_splitting_coefficient_α_eV_Å": "under 0.05"}, "ground_state": {"method": "r²SCAN", "program": "dft", "energy_above_hull_meV_per_atom": 0, "magnetic_order": "none"}, "notes_on_the_results": {"notes": ["Without the coupling, neither edge is a threefold level that lies clear of the other bands, so no split-off energy is given.", "Spins at the valence edge: the band's two branches lie within 1 meV of each other. Near the zone-boundary point k = (0, 1, 0) they have no splitting that is linear in k, or one with a coefficient under 0.05 eV Å. The fit gives about 0.006, which is too small to be resolved here.", "Spins at the conduction edge: the band's two branches lie within 1 meV of each other. Near Γ they have no splitting that is linear in k, or one with a coefficient under 0.05 eV Å."]}, "run_times": {"this_property": ["r²SCAN+SOC single point with band energies (60 atoms, 16 k-points, with a search for the band edges over many further k-points): 4.6 min on 16 vCPUs (AMD EPYC)."]}}